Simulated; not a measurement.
{"material": "KTaO₃/BiAl₀.₂₅Sc₀.₇₅O₃ on KTaO₃(001)", "family": "junctions of perovskite oxides", "design": {"substrate": "KTaO3", "face": "001", "first": "KTaO3", "second": "BiAl0.25Sc0.75O3"}, "junction": "KTaO₃/BiAl₀.₂₅Sc₀.₇₅O₃ on KTaO₃(001)", "structure": "perovskite", "substrate": "KTaO₃", "face": "(001)", "method": {"program": "dft", "version": "0.2.0 for most permittivities and relaxations of superlattices", "settings": "PAW at 520 eV. Each layer is relaxed in r²SCAN as a strained bulk crystal. Its band edges are those of a dielectric-dependent hybrid, which is PBE0 with its share of exact exchange set once to the inverse of the layer's electronic permittivity in r²SCAN. r²SCAN adds the shifts from a finer k-mesh and from spin–orbit coupling. The potentials at the atoms of an r²SCAN superlattice line up the two layers, whose middles are held while the interfaces relax, and the barriers are the mean of its two interfaces'."}, "check_against_measurements": {"summary": "The barrier for holes was compared with five measured junctions (Schafranek et al., 2011; Treske et al., 2015; Baniecki et al., 2017; Kim et al., 2019; Hoffmann et al., 2026), which are too few for a verdict. Two of the five are photoemission values that their authors think 0.3 and 0.4 eV too small, and two more junctions were left out since laboratories disagree. Its mean error was 0.58 eV in a value, more than the measured values' mean size of 0.34 eV, and 0.43 eV in a change between two junctions, which beats predicting no change (0.73 eV) only through one of the five. Two barriers calculated as 1.1 eV were measured as 0.16 and 0.30 eV, and one calculated as −0.54 eV as 0.15 eV. HSE06, which hadn't been chosen beforehand, did better on the same five, with 0.37 eV in a value and 0.16 eV in a change. The barrier for electrons did worse than predicting no change, with a mean error of 1.2 eV on six junctions, whose values were derived from valence offsets and gaps, or from tunnelling fits that their authors call underestimates (Kim et al., 2017 and 2019; Cho et al., 2021). Alloys and the gaps are unchecked.", "properties": {"barrier for holes": {"bar": "missed, with too few cases, an error in a change of 0.43 eV, against a bar of 0.35 and 0.73 for predicting no change, and an error in a value of 0.58 eV, against a bar of 0.17", "least_change_taken_as_resolved": "0.75 eV"}}, "failed": {"barrier for electrons": "an error in a change of 0.83 eV, against a bar of 0.13 and 0.27 for predicting no change"}}, "warnings": "An alloy is one small ordered cell, the interfaces are undoped, and the atoms don't vibrate. Whether a layer could be grown, or would relax its strain, separate or take another structure, is untested. Each bulk layer keeps a centre of inversion, so a ferroelectric is calculated unpolarised. The superlattice's free planes can polarise. In five junctions with a titanate, barring their moves in the plane changed the r²SCAN line-up by up to 0.05 eV. Relaxed in the DFT code's r²SCAN, eleven alloys' lattice constants lay from 0.1% below to 0.8% above the interpolated ones, so an alloy's strains can be out by that much. Two B cations in equal amounts are in rock-salt order, whose gap may be far from a random alloy's. The layers share an AO plane at one interface and a BO₂ plane at the other, and the barriers are the mean of the two. Those planes leave no charge even where the cations' valences differ, so any electron gas is left out.", "definitions": "The barrier for electrons is the second layer's conduction edge less the first's, and that for holes is the first's valence edge less the second's. Of the four methods, the last is the result, and the only one that the check against measurements speaks of. The substrate only sets the lattice in the plane. Strain is positive under tension, against a lattice that in an alloy is interpolated linearly between calculated ones.", "barriers_from_the_first_layer_into_the_second_eV": {"r²SCAN": {"electrons": 1.124, "holes": -0.681}, "HSE06": {"electrons": 1.019, "holes": -0.9}, "dielectric-dependent hybrid": {"electrons": 0.903, "holes": -1.034}, "that hybrid with spin–orbit coupling": {"electrons": 0.485, "holes": -1.0}}, "calculated_alignment": "staggered (type II)", "layers": [{"material": "KTaO₃", "is_an_ordered_model_of_an_alloy": false, "strains_along_the_cell_vectors_in_the_plane_percent": [0.0, 0.0], "principal_strains_in_the_plane_percent": [0.0, 0.0], "strain_along_the_growth_percent": -0.0, "mean_bonds_A": {"Ta–O": 1.995}, "mean_B_O_B_angles_degrees": {"in the plane": 180.0, "across the plane": 180.0}, "electronic_permittivity_r2scan": 4.91, "share_of_exact_exchange": 0.204, "orbitals_of_the_edges_r2scan": {"valence": {"O 2p": 1.0}, "conduction": {"Ta 5d": 1.0}}, "gap_eV": {"r²SCAN": 2.626, "HSE06": 3.579, "dielectric-dependent hybrid": 3.922, "that hybrid with spin–orbit coupling": 3.775}, "structure_before_relaxing_A": {"symbols": ["O", "O", "O", "O", "O", "O", "O", "O", "O", "O", "O", "O", "Ta", "Ta", "Ta", "Ta", "K", "K", "K", "K"], "cell": [[5.643, 0.0, 0.0], [0.0, 5.643, 0.0], [0.0, 0.0, 7.98]], "positions": [[1.269675, 1.551825, -0.19951], [4.091175, 1.269675, 0.19951], [1.551825, 4.373325, -0.19951], [4.373325, 4.091175, 0.19951], [0.282136, 0.0, 1.995], [2.539364, 2.8215, 1.995], [1.269675, 1.551825, 4.18951], [4.091175, 1.269675, 3.79049], [1.551825, 4.373325, 4.18951], [4.373325, 4.091175, 3.79049], [-0.282136, 0.0, 5.985], [3.103636, 2.8215, 5.985], [0.0, 0.0, 0.0], [2.8215, 2.8215, 0.0], [0.0, 0.0, 3.99], [2.8215, 2.8215, 3.99], [2.8215, 0.0, 1.995], [0.0, 2.8215, 1.995], [2.8215, 0.0, 5.985], [0.0, 2.8215, 5.985]]}, "structure_after_relaxing_A": {"symbols": ["O", "O", "O", "O", "O", "O", "O", "O", "O", "O", "O", "O", "Ta", "Ta", "Ta", "Ta", "K", "K", "K", "K"], "cell": [[5.643, 0.0, 0.0], [0.0, 5.643, 0.0], [0.0, 0.0, 7.979833]], "positions": [[1.410542, 1.410984, 7.979311], [4.232042, 1.410516, 0.000522], [1.410958, 4.232484, 7.979311], [4.232458, 4.232016, 0.000522], [0.000791, -5.2e-05, 1.994958], [2.820709, 2.821448, 1.994958], [1.410542, 1.410984, 3.990439], [4.232042, 1.410516, 3.989395], [1.410958, 4.232484, 3.990439], [4.232458, 4.232016, 3.989395], [5.642209, 5.2e-05, 5.984875], [2.822291, 2.821552, 5.984875], [0.0, -0.0, 0.0], [2.8215, 2.8215, 0.0], [0.0, -0.0, 3.989917], [2.8215, 2.8215, 3.989917], [2.821659, -0.000217, 1.994958], [-0.000159, 2.821283, 1.994958], [2.821341, 0.000217, 5.984875], [0.000159, 2.821717, 5.984875]]}}, {"material": "BiAl₀.₂₅Sc₀.₇₅O₃", "is_an_ordered_model_of_an_alloy": true, "strains_along_the_cell_vectors_in_the_plane_percent": [0.59, 0.59], "principal_strains_in_the_plane_percent": [0.59, 0.59], "strain_along_the_growth_percent": -0.41, "mean_bonds_A": {"Al–O": 1.969, "Sc–O": 2.112}, "mean_B_O_B_angles_degrees": {"in the plane": 146.8, "across the plane": 146.1}, "electronic_permittivity_r2scan": 6.12, "share_of_exact_exchange": 0.163, "orbitals_of_the_edges_r2scan": {"valence": {"O 2s": 0.005, "O 2p": 0.815, "Sc 4s": 0.005, "Sc 3d": 0.014, "Bi 6s": 0.149, "Bi 6p": 0.009}, "conduction": {"O 2s": 0.135, "O 2p": 0.148, "Sc 4s": 0.01, "Sc 3d": 0.132, "Bi 6p": 0.57}}, "gap_eV": {"r²SCAN": 3.069, "HSE06": 3.699, "dielectric-dependent hybrid": 3.791, "that hybrid with spin–orbit coupling": 3.26}, "structure_before_relaxing_A": {"symbols": ["O", "O", "O", "O", "O", "O", "O", "O", "O", "O", "O", "O", "Al", "Sc", "Sc", "Sc", "Bi", "Bi", "Bi", "Bi"], "cell": [[5.643, 0.0, 0.0], [0.0, 5.643, 0.0], [0.0, 0.0, 7.906129]], "positions": [[1.269675, 1.551825, -0.197647], [4.091175, 1.269675, 0.197647], [1.551825, 4.373325, -0.197647], [4.373325, 4.091175, 0.197647], [0.282159, 0.0, 1.976532], [2.539341, 2.8215, 1.976532], [1.269675, 1.551825, 4.150711], [4.091175, 1.269675, 3.755418], [1.551825, 4.373325, 4.150711], [4.373325, 4.091175, 3.755418], [-0.282159, 0.0, 5.929597], [3.103659, 2.8215, 5.929597], [0.0, 0.0, 0.0], [2.8215, 2.8215, 0.0], [0.0, 0.0, 3.953064], [2.8215, 2.8215, 3.953064], [2.8215, 0.0, 1.976532], [0.0, 2.8215, 1.976532], [2.8215, 0.0, 5.929597], [0.0, 2.8215, 5.929597]]}, "structure_after_relaxing_A": {"symbols": ["O", "O", "O", "O", "O", "O", "O", "O", "O", "O", "O", "O", "Al", "Sc", "Sc", "Sc", "Bi", "Bi", "Bi", "Bi"], "cell": [[5.643, 0.0, 0.0], [0.0, 5.643, 0.0], [-0.013336, -0.023023, 7.901764]], "positions": [[1.029839, 1.599198, 7.533773], [4.03134, 1.096649, 0.412319], [1.598324, 4.523328, 7.489445], [4.599825, 4.020779, 0.367992], [0.560373, 0.14703, 1.862886], [2.217067, 2.962837, 1.9587], [1.064044, 1.721008, 4.37555], [3.867643, 1.051023, 3.543319], [1.762021, 4.568954, 4.358445], [4.56562, 3.898969, 3.526215], [5.069291, -0.170053, 6.038878], [3.412597, 2.65714, 5.943065], [0.0, 0.0, 0.0], [2.8215, 2.8215, -0.0], [-0.006668, -0.011512, 3.950882], [2.814832, 2.809988, 3.950882], [2.867131, -0.196888, 1.948439], [-0.033134, 2.59016, 1.910163], [2.762532, 0.173865, 5.953325], [0.019798, 3.029817, 5.991602]]}}], "superlattice": {"thicknesses_A": {"BiAl₀.₂₅Sc₀.₇₅O₃": 21.7, "KTaO₃": 25.9}, "atoms_held": [1, 3, 6, 8, 11, 14, 17, 20, 23, 26, 29, 31, 34, 36, 39, 42, 45, 48, 51, 53, 56, 59, 63, 66, 70, 73, 76, 79, 82, 85, 89, 92, 95, 98, 102, 105, 108, 111, 115, 118], "structure_before_relaxing_A": {"symbols": ["O", "O", "O", "O", "O", "O", "O", "O", "O", "O", "O", "O", "O", "O", "O", "O", "O", "O", "O", "O", "O", "O", "O", "O", "O", "O", "O", "O", "O", "O", "O", "O", "O", "Al", "Al", "Al", "Sc", "Sc", "Sc", "Sc", "Sc", "Sc", "Sc", "Sc", "Bi", "Bi", "Bi", "Bi", "Bi", "Bi", "Bi", "Bi", "Bi", "Bi", "Bi", "O", "O", "O", "O", "O", "O", "O", "O", "O", "O", "O", "O", "O", "O", "O", "O", "O", "O", "O", "O", "O", "O", "O", "O", "O", "O", "O", "O", "O", "O", "O", "O", "O", "O", "O", "O", "O", "O", "O", "Ta", "Ta", "Ta", "Ta", "Ta", "Ta", "Ta", "Ta", "Ta", "Ta", "Ta", "Ta", "Ta", "K", "K", "K", "K", "K", "K", "K", "K", "K", "K", "K", "K", "K"], "cell": [[5.643, 0.0, 0.0], [0.0, 5.643, 0.0], [-0.036674, -0.063313, 47.664308]], "positions": [[1.006501, 1.558908, 47.296317], [1.029839, 1.599198, 7.533773], [1.016503, 1.576175, 15.435537], [4.018004, 1.073626, 8.314083], [4.004668, 1.050603, 16.215847], [1.574986, 4.483038, 47.251989], [1.598324, 4.523328, 7.489445], [1.584988, 4.500305, 15.391209], [4.586489, 3.997756, 8.269756], [4.573153, 3.974733, 16.17152], [0.560373, 0.14703, 1.862886], [0.547037, 0.124007, 9.76465], [0.533701, 0.100984, 17.666414], [2.217067, 2.962837, 1.9587], [2.203731, 2.939814, 9.860464], [2.190395, 2.916791, 17.762228], [1.064044, 1.721008, 4.37555], [1.050708, 1.697985, 12.277314], [1.037372, 1.674962, 20.179078], [3.867643, 1.051023, 3.543319], [3.854307, 1.028, 11.445083], [3.840971, 1.004977, 19.346847], [1.762021, 4.568954, 4.358445], [1.748685, 4.545931, 12.260209], [1.735349, 4.522908, 20.161973], [4.56562, 3.898969, 3.526215], [4.552284, 3.875946, 11.427979], [4.538948, 3.852923, 19.329743], [5.069291, 5.472947, 6.038878], [5.055955, 5.449924, 13.940642], [3.412597, 2.65714, 5.943065], [3.399261, 2.634117, 13.844829], [3.385925, 2.611094, 21.746593], [0.0, 0.0, -0.0], [5.629664, 5.619977, 7.901764], [5.616328, 5.596954, 15.803528], [2.808164, 2.798477, 7.901764], [2.794828, 2.775454, 15.803528], [5.636332, 5.631488, 3.950882], [5.622996, 5.608465, 11.852646], [5.60966, 5.585442, 19.75441], [2.814832, 2.809988, 3.950882], [2.801496, 2.786965, 11.852646], [2.78816, 2.763942, 19.75441], [2.867131, 5.446112, 1.948439], [2.853795, 5.423089, 9.850203], [2.840459, 5.400066, 17.751967], [5.609866, 2.59016, 1.910163], [5.59653, 2.567137, 9.811927], [5.583194, 2.544114, 17.713691], [2.762532, 0.173865, 5.953325], [2.749196, 0.150842, 13.855089], [0.019798, 3.029817, 5.991602], [0.006462, 3.006794, 13.893366], [-0.006874, 2.983771, 21.79513], [1.373868, 1.347671, 23.724287], [1.373868, 1.347671, 31.70412], [1.373868, 1.347671, 39.683953], [4.195368, 1.347203, 23.725331], [4.195368, 1.347203, 31.705164], [4.195368, 1.347203, 39.684997], [4.232042, 1.410516, 0.000522], [1.374284, 4.169171, 23.724287], [1.374284, 4.169171, 31.70412], [1.374284, 4.169171, 39.683953], [4.195784, 4.168703, 23.725331], [4.195784, 4.168703, 31.705164], [4.195784, 4.168703, 39.684997], [4.232458, 4.232016, 0.000522], [5.607117, 5.579635, 25.719767], [5.607117, 5.579635, 33.6996], [5.607117, 5.579635, 41.679433], [2.784035, 2.758135, 25.719767], [2.784035, 2.758135, 33.6996], [2.784035, 2.758135, 41.679433], [1.373868, 1.347671, 27.715248], [1.373868, 1.347671, 35.695081], [1.373868, 1.347671, 43.674914], [4.195368, 1.347203, 27.714204], [4.195368, 1.347203, 35.694037], [4.195368, 1.347203, 43.67387], [1.374284, 4.169171, 27.715248], [1.374284, 4.169171, 35.695081], [1.374284, 4.169171, 43.674914], [4.195784, 4.168703, 27.714204], [4.195784, 4.168703, 35.694037], [4.195784, 4.168703, 43.67387], [5.605535, 5.579739, 21.729851], [5.605535, 5.579739, 29.709684], [5.605535, 5.579739, 37.689517], [5.605535, 5.579739, 45.66935], [2.785617, 2.758239, 29.709684], [2.785617, 2.758239, 37.689517], [2.785617, 2.758239, 45.66935], [5.606326, 5.579687, 23.724809], [5.606326, 5.579687, 31.704642], [5.606326, 5.579687, 39.684475], [2.784826, 2.758187, 23.724809], [2.784826, 2.758187, 31.704642], [2.784826, 2.758187, 39.684475], [2.8215, 2.8215, -0.0], [5.606326, 5.579687, 27.714726], [5.606326, 5.579687, 35.694559], [5.606326, 5.579687, 43.674392], [2.784826, 2.758187, 27.714726], [2.784826, 2.758187, 35.694559], [2.784826, 2.758187, 43.674392], [2.784985, 5.57947, 25.719767], [2.784985, 5.57947, 33.6996], [2.784985, 5.57947, 41.679433], [5.606167, 2.75797, 25.719767], [5.606167, 2.75797, 33.6996], [5.606167, 2.75797, 41.679433], [2.784667, 5.579904, 21.729851], [2.784667, 5.579904, 29.709684], [2.784667, 5.579904, 37.689517], [2.784667, 5.579904, 45.66935], [5.606485, 2.758404, 29.709684], [5.606485, 2.758404, 37.689517], [5.606485, 2.758404, 45.66935]]}, "structure_after_relaxing_A": {"symbols": ["O", "O", "O", "O", "O", "O", "O", "O", "O", "O", "O", "O", "O", "O", "O", "O", "O", "O", "O", "O", "O", "O", "O", "O", "O", "O", "O", "O", "O", "O", "O", "O", "O", "Al", "Al", "Al", "Sc", "Sc", "Sc", "Sc", "Sc", "Sc", "Sc", "Sc", "Bi", "Bi", "Bi", "Bi", "Bi", "Bi", "Bi", "Bi", "Bi", "Bi", "Bi", "O", "O", "O", "O", "O", "O", "O", "O", "O", "O", "O", "O", "O", "O", "O", "O", "O", "O", "O", "O", "O", "O", "O", "O", "O", "O", "O", "O", "O", "O", "O", "O", "O", "O", "O", "O", "O", "O", "O", "Ta", "Ta", "Ta", "Ta", "Ta", "Ta", "Ta", "Ta", "Ta", "Ta", "Ta", "Ta", "Ta", "K", "K", "K", "K", "K", "K", "K", "K", "K", "K", "K", "K", "K"], "cell": [[5.643, 0.0, 0.0], [0.0, 5.643, 0.0], [-0.036674, -0.063313, 47.664308]], "positions": [[1.228311, 1.395356, 47.592729], [1.029839, 1.599198, 7.533773], [0.997686, 1.604848, 15.429487], [4.018004, 1.073626, 8.314083], [4.087622, 1.125281, 16.146732], [1.274579, 4.143343, 47.668802], [1.598324, 4.523328, 7.489445], [1.553699, 4.501404, 15.407772], [4.586489, 3.997756, 8.269756], [4.551989, 3.99919, 16.101321], [-0.068848, 0.249069, 1.830941], [0.547037, 0.124007, 9.76465], [0.413791, 0.189203, 17.608006], [2.449621, 2.758944, 1.910382], [2.203731, 2.939814, 9.860464], [2.279515, 2.388075, 17.715249], [1.044465, 1.77309, 4.298461], [1.050708, 1.697985, 12.277314], [0.92268, 1.74357, 20.05502], [3.830618, 1.029968, 3.832932], [3.854307, 1.028, 11.445083], [3.908712, 1.045595, 19.359529], [1.720549, 4.559391, 4.353474], [1.748685, 4.545931, 12.260209], [1.724588, 4.510386, 19.627005], [4.417095, 4.05898, 3.407277], [4.552284, 3.875946, 11.427979], [4.542405, 3.799922, 19.717697], [5.096369, 5.479046, 6.055551], [5.055955, 5.449924, 13.940642], [3.416651, 2.692604, 5.948914], [3.399261, 2.634117, 13.844829], [3.091882, 2.7197, 21.824198], [0.067697, -0.049792, -0.120964], [5.629664, 5.619977, 7.901764], [5.571175, 5.587655, 15.754921], [2.808164, 2.798477, 7.901764], [2.850487, 2.866069, 15.790097], [5.688662, 5.676743, 4.019743], [5.622996, 5.608465, 11.852646], [5.658468, 5.570462, 19.69973], [2.831413, 2.837464, 3.950305], [2.801496, 2.786965, 11.852646], [2.68928, 2.769172, 19.731459], [3.350355, 5.454001, 2.042479], [2.853795, 5.423089, 9.850203], [2.755767, 5.703545, 17.781841], [5.855961, 2.547568, 1.618611], [5.59653, 2.567137, 9.811927], [5.623514, 2.410065, 17.606111], [2.853281, 0.212307, 5.898705], [2.749196, 0.150842, 13.855089], [0.076496, 3.042007, 6.046924], [0.006462, 3.006794, 13.893366], [-0.251929, 2.97531, 21.511], [1.415847, 1.29884, 23.697902], [1.373868, 1.347671, 31.70412], [1.36869, 1.349871, 39.678607], [4.246237, 1.29067, 23.802827], [4.195368, 1.347203, 31.705164], [4.183131, 1.349349, 39.682557], [4.155622, 1.432904, 0.051591], [1.424045, 4.109161, 23.745454], [1.374284, 4.169171, 31.70412], [1.368676, 4.163656, 39.681761], [4.243274, 4.10821, 23.869732], [4.195784, 4.168703, 31.705164], [4.18309, 4.16429, 39.68603], [4.202595, 4.236313, 0.148325], [5.684064, 5.542178, 25.762556], [5.607117, 5.579635, 33.6996], [5.598298, 5.582959, 41.675679], [2.793872, 2.688856, 25.762039], [2.784035, 2.758135, 33.6996], [2.763703, 2.749703, 41.668586], [1.401199, 1.316188, 27.758833], [1.373868, 1.347671, 35.695081], [1.36218, 1.346828, 43.693713], [4.223786, 1.315303, 27.735701], [4.195368, 1.347203, 35.694037], [4.17373, 1.347331, 43.671328], [1.402899, 4.136081, 27.748264], [1.374284, 4.169171, 35.695081], [1.36061, 4.163137, 43.669823], [4.221326, 4.137289, 27.72581], [4.195784, 4.168703, 35.694037], [4.173404, 4.161073, 43.651971], [5.549735, 5.322471, 21.828536], [5.616309, 5.558558, 29.722618], [5.605535, 5.579739, 37.689517], [5.547279, 5.546492, 45.676941], [2.806308, 2.741978, 29.723312], [2.785617, 2.758239, 37.689517], [2.78896, 2.789513, 45.6478], [5.605007, 5.608499, 23.776463], [5.606326, 5.579687, 31.704642], [5.59946, 5.582767, 39.718767], [2.785025, 2.780886, 23.78862], [2.784826, 2.758187, 31.704642], [2.777151, 2.760429, 39.651243], [2.803373, 2.83122, -0.120369], [5.614514, 5.58266, 27.741885], [5.606326, 5.579687, 35.694559], [5.564435, 5.581591, 43.753669], [2.788835, 2.759007, 27.747631], [2.784826, 2.758187, 35.694559], [2.746616, 2.765045, 43.597763], [2.804837, 5.564668, 25.766923], [2.784985, 5.57947, 33.6996], [2.766415, 5.581736, 41.674892], [5.625401, 2.745842, 25.769712], [5.606167, 2.75797, 33.6996], [5.585951, 2.758309, 41.672781], [2.776773, 5.62482, 21.727013], [2.793624, 5.572252, 29.728583], [2.784667, 5.579904, 37.689517], [2.758838, 5.58999, 45.681646], [5.613335, 2.751629, 29.728155], [5.606485, 2.758404, 37.689517], [5.574422, 2.754644, 45.62452]]}}, "run_times": ["r²SCAN relaxation of a strained layer in the DFT code, 4 runs (20 atoms): 20 to 123 s each on 16 vCPUs (AMD EPYC, Intel Xeon).", "r²SCAN bands and permittivity of a strained layer in the DFT code, 2 runs (20 atoms): 50 to 204 s each on 16 vCPUs (AMD EPYC, Intel Xeon).", "r²SCAN, HSE06, dielectric-dependent hybrid and spin–orbit levels of a strained layer in the DFT code, 2 runs (20 atoms): 105 to 333 s each on 16 vCPUs (AMD EPYC, Intel Xeon).", "r²SCAN relaxation of the superlattice (120 atoms): 597 s on 16 vCPUs (Intel Xeon)."]}